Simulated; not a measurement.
{"reaction": "Si(nBu)(OMe)3 → SiH(OMe)3 + C4H8", "what": "β-Hydride elimination from nBu in butyltrimethoxysilane, in the gas", "ligands": {"nBu": "butyl", "OMe": "methoxo"}, "about": "Each species is calculated as one uncharged molecule in vacuum, in its lowest form found, whatever its form in a real solid, liquid or vapour. Molecules are chosen to fill series, and some have never been made.", "series": ["β-Hydride elimination from X in Si(OMe)3X, in the gas", "β-Hydride elimination from nBu in Si(nBu)Z3, in the gas"], "method": {"program": "The DFT code, in Gaussian basis sets, with all electrons and scalar relativity (X2C).", "structures": "Shapes, conformers and spins were searched with the learned potential OrbMol-v2. The lowest few of each spin were then relaxed in PBE0-D3(BJ), which also gave the harmonic vibrations. That used x2c-TZVPPall on C and H, and the energies' basis on other atoms.", "energies": "Single points on those structures, each with a search for lower electronic states, in x2c-TZVPPall (quadruple zeta from K on) with added diffuse functions, and with no counterpoise correction. Open shells are unrestricted, and so is a singlet where that lowers it. Each species has the spin that is lowest in ωB97M-V, which is the main method. ωB97M(2) is a double hybrid.", "CCSD(T)": "On restricted Hartree–Fock orbitals, in x2c-TZVPPall, plus MP2's change on going to x2c-QZVPPall with added diffuse functions. Hf to Hg instead have cc-pwCVTZ-PP and cc-pwCVQZ-PP, with core potentials. The valence is correlated, with any shells just under it, and the rest is frozen. It isn't extrapolated to a complete basis.", "thermal_terms": "An ideal gas at 1 bar, of rigid rotors with PBE0-D3(BJ)'s unscaled harmonic vibrations. The entropy of modes under about 100 cm⁻¹ is damped by Grimme's formula. Only one conformer counts, so entropies and free energies of floppy molecules are rough. All the methods share these terms, and the spin–orbit shift.", "charges_and_bond_orders": "Intrinsic charges and spin populations come from the DFT code's own form of intrinsic atomic orbitals, and bond orders are Wiberg–Mayer indices in similar orbitals.", "spin_orbit_coupling": "Only degenerate radicals' first-order lowering is counted, from their PBE0 orbitals, or for a free atom from the DFT code's built-in PBE atom."}, "check_against_measurements": "This kind of step is unchecked, as the check had no such case. On 16 measured enthalpies of reductive elimination (of H2, CH4, SiH4 or a halogen, mostly from groups 13 and 14), ωB97M-V is off by a mean of 11 kJ/mol (3.7%), and passes the marks that were set beforehand.", "check_of_the_search": "Of 139 random reactions that were searched again, with 2.5 times the effort and other random starts, 0 of 263 species and 2 of 32 saddles came out over 4 kJ/mol lower. The largest fall in a barrier was 41 kJ/mol (13%). The reaction enthalpies moved by a mean of 0.1 kJ/mol (0.04%). That leaves out 1 whose repeat hadn't ended.", "products_less_reactants": {"enthalpy_at_298_K_kJ_per_mol": {"ωB97M-V": 129.9, "PBE0-D3(BJ)": 139.2, "r²SCAN-D4": 130.8, "ωB97M(2)": 128.7, "CCSD(T)": 124.6}, "agreement": "The 5 values agree on its sign. They span 15 kJ/mol, or 11% of ωB97M-V's.", "its_parts_kJ_per_mol": {"ωB97M-V electronic energy": 143.8, "spin–orbit shift": 0.0, "PBE0-D3(BJ) zero-point energy": -14.3, "heating to 298 K": 0.4}, "PBE0-D3(BJ)_entropy_at_298_K_J_per_mol_K": 180, "ωB97M-V_Gibbs_energy_at_1_bar_kJ_per_mol": {"298 K": 76, "500 K": 37, "700 K": -1}, "D3(BJ)_dispersion's_part_of_PBE0's_value_kJ_per_mol": 14.9}, "barrier": {"path": "One step, in the reactant's spin, in which a hydrogen moves from the ligand's β carbon to the centre, through a four-membered ring. No other mechanism was searched, and one may be faster.", "search": "It's the lowest found in 48 tries with the learned potential OrbMol-v2, refined in PBE0-D3(BJ). Only the potential's own saddle, which lies close by, was followed downhill to both sides.", "check_against_measurements": "This reaction counts as unchecked, as the check had too few cases like it. A check on 9 measured activation energies (of β-hydride elimination from alkyls of B, Al and Ga, and of the decay of SiH4, Si2H6 and GeH4) missed its marks, as only 5 gave a saddle in PBE0. With ωB97M-V added for such saddles, 9 of the same cases give one, and ωB97M-V is off by a mean of 10 kJ/mol (6.3%), and most on Si2H6, whose saddle lies under its products. Its changes between like molecules are 83% off, and too few are clear for a verdict.", "from_the_separate_reactants_to_the_saddle_without_tunnelling": {"enthalpy_at_298_K_kJ_per_mol": {"ωB97M-V": 319.2, "PBE0-D3(BJ)": 311.2, "r²SCAN-D4": 299.7, "ωB97M(2)": 324.1, "CCSD(T)": 325.9}, "agreement": "The 5 values agree on its sign. They span 26 kJ/mol, or 8% of ωB97M-V's.", "its_parts_kJ_per_mol": {"ωB97M-V electronic energy": 332.5, "spin–orbit shift": 0.0, "PBE0-D3(BJ) zero-point energy": -10.2, "heating to 298 K": -3.1}, "PBE0-D3(BJ)_entropy_at_298_K_J_per_mol_K": -27, "ωB97M-V_Gibbs_energy_at_1_bar_kJ_per_mol": {"298 K": 327, "500 K": 330, "700 K": 333}, "D3(BJ)_dispersion's_part_of_PBE0's_value_kJ_per_mol": -5.6}, "saddle_in_PBE0-D3(BJ)": {"imaginary_wavenumber_cm⁻¹": 519, "breaking": [{"bond": "C–H", "length_Å": 1.814, "order": 0.16}, {"bond": "Si–C", "length_Å": 2.144, "order": 0.36}], "forming": [{"bond": "Si–H", "length_Å": 1.578, "order": 0.53}], "moving_hydrogen's_intrinsic_charge_e": -0.22, "centre's_intrinsic_charge_e": 1.55, "atoms_Å": "Si 0.000 0.000 0.000; C -0.563 0.619 3.796; C -1.499 1.024 2.674; C -0.851 1.600 1.462; C -1.435 1.580 0.210; H -1.131 0.357 4.690; H 0.034 -0.244 3.502; H 0.117 1.432 4.059; H -2.135 0.189 2.376; H -2.174 1.819 3.019; H 0.479 0.367 1.458; H -0.041 2.302 1.641; H -1.142 2.306 -0.537; H -2.379 1.070 0.068; C 2.582 0.933 0.166; O 1.471 0.518 -0.574; H 3.446 0.315 -0.093; H 2.409 0.852 1.245; H 2.820 1.974 -0.072; C -0.408 0.415 -2.675; O -0.635 -0.328 -1.516; H 0.657 0.472 -2.917; H -0.790 1.442 -2.589; H -0.937 -0.065 -3.502; C -1.257 -2.427 0.067; O -0.512 -1.410 0.698; H -1.416 -3.221 0.799; H -0.728 -2.837 -0.796; H -2.227 -2.060 -0.278"}}, "rates": {"method": "Transition-state theory for this one path, with no tunnelling or recrossing. It's capped where the step or its reverse would outrun the collisions of hard spheres 5 Å across. It's the forward rate alone, in the high-pressure limit, so a small molecule at a reactor's pressure can be far slower, and a surface far faster. The rates aren't checked against measurements, and an error of 10 kJ/mol changes one 8-fold at 300 °C. The methods share their entropies, whose error can be tenfold too, and isn't in the spread.", "200 °C": {"log10_of_the_rate_per_s": {"ωB97M-V": -23.4, "PBE0-D3(BJ)": -22.5, "r²SCAN-D4": -21.3, "ωB97M(2)": -24.0, "CCSD(T)": -24.2}, "spread_across_methods_in_powers_of_ten": 2.9, "in_ωB97M-V": {"set_by": "the saddle", "ΔH_kJ_per_mol": 319, "log10_of_the_prefactor_of_exp(−ΔH/RT)_per_s": 11.8}}, "300 °C": {"log10_of_the_rate_per_s": {"ωB97M-V": -17.1, "PBE0-D3(BJ)": -16.4, "r²SCAN-D4": -15.3, "ωB97M(2)": -17.5, "CCSD(T)": -17.7}, "spread_across_methods_in_powers_of_ten": 2.4, "in_ωB97M-V": {"set_by": "the saddle", "ΔH_kJ_per_mol": 318, "log10_of_the_prefactor_of_exp(−ΔH/RT)_per_s": 11.9}}, "400 °C": {"log10_of_the_rate_per_s": {"ωB97M-V": -12.6, "PBE0-D3(BJ)": -12.0, "r²SCAN-D4": -11.1, "ωB97M(2)": -13.0, "CCSD(T)": -13.2}, "spread_across_methods_in_powers_of_ten": 2.0, "in_ωB97M-V": {"set_by": "the saddle", "ΔH_kJ_per_mol": 318, "log10_of_the_prefactor_of_exp(−ΔH/RT)_per_s": 12.1}}}, "species": [{"species": "Si(nBu)(OMe)3", "name": "butyltrimethoxysilane", "formula": "C7H18O3Si", "spin": "singlet", "starts_relaxed": {"by the learned potential": 48, "by DFT, until clearly higher": 3}, "in_PBE0-D3(BJ)": {"bonds_to_the_centre": [{"ligand": "nBu", "count": 1, "distances_Å": {"Si–C": 1.853}, "bond_order": 0.81, "relaxed_force_constant_N_per_m": 303, "ligand's_intrinsic_charge_e": -0.31}, {"ligand": "OMe", "count": 2, "distances_Å": {"Si–O": 1.632}, "bond_order": 0.78, "relaxed_force_constant_N_per_m": 478, "ligand's_intrinsic_charge_e": -0.46}, {"ligand": "OMe", "count": 1, "distances_Å": {"Si–O": 1.644}, "bond_order": 0.74, "relaxed_force_constant_N_per_m": 448, "ligand's_intrinsic_charge_e": -0.47}], "angles_degrees": {"C–Si–O": [106, 112, 114], "O–Si–O": [105, 108, 112]}, "centre's_charge_e": {"intrinsic": 1.69, "Bader": 3.17}, "dipole_moment_D": 1.15, "highest_filled_level_eV": -7.78, "orbital_gap_eV": 7.58, "zero_point_energy_kJ_per_mol": 660.0, "entropy_at_298_K_J_per_mol_K": 543, "strongest_harmonic_infrared_bands_[cm⁻¹,km/mol]": [[854, 119], [1147, 494], [1164, 126], [1215, 235], [3027, 142]], "atoms_Å": "Si 0.000 0.000 0.000; C -3.907 2.762 2.435; C -3.190 1.425 2.373; C -2.065 1.402 1.349; C -1.335 0.063 1.283; H -4.347 3.018 1.468; H -3.216 3.566 2.702; H -4.710 2.756 3.174; H -3.905 0.631 2.134; H -2.781 1.176 3.357; H -2.474 1.655 0.364; H -1.352 2.199 1.588; H -0.887 -0.174 2.253; H -2.048 -0.746 1.082; C 1.795 -1.880 -0.650; O 0.673 -1.483 0.105; H 1.601 -1.806 -1.725; H 2.668 -1.266 -0.412; H 2.019 -2.919 -0.407; C -1.660 -0.430 -2.065; O -0.594 0.296 -1.504; H -2.594 -0.258 -1.519; H -1.458 -1.506 -2.073; H -1.800 -0.097 -3.095; C 1.215 2.412 -0.319; O 1.176 1.110 0.212; H 0.784 2.450 -1.323; H 2.257 2.732 -0.370; H 0.671 3.112 0.323"}}, {"species": "SiH(OMe)3", "name": "trimethoxysilane", "formula": "C3H10O3Si", "spin": "singlet", "starts_relaxed": {"by the learned potential": 32, "by DFT, until clearly higher": 3}, "in_PBE0-D3(BJ)": {"bonds_to_the_centre": [{"ligand": "H", "count": 1, "distances_Å": {"Si–H": 1.477}, "bond_order": 0.85, "relaxed_force_constant_N_per_m": 290, "ligand's_intrinsic_charge_e": -0.2}, {"ligand": "OMe", "count": 2, "distances_Å": {"Si–O": 1.624}, "bond_order": 0.8, "relaxed_force_constant_N_per_m": 497, "ligand's_intrinsic_charge_e": -0.45}, {"ligand": "OMe", "count": 1, "distances_Å": {"Si–O": 1.636}, "bond_order": 0.75, "relaxed_force_constant_N_per_m": 469, "ligand's_intrinsic_charge_e": -0.47}], "angles_degrees": {"H–Si–O": [106, 110, 114], "O–Si–O": [106, 108, 113]}, "centre's_charge_e": {"intrinsic": 1.57, "Bader": 3.15}, "dipole_moment_D": 1.27, "highest_filled_level_eV": -8.22, "orbital_gap_eV": 8.08, "zero_point_energy_kJ_per_mol": 360.3, "entropy_at_298_K_J_per_mol_K": 430, "strongest_harmonic_infrared_bands_[cm⁻¹,km/mol]": [[875, 225], [897, 215], [1148, 541], [1218, 302], [3023, 134]], "atoms_Å": "Si 0.000 0.000 0.000; H 0.276 -0.875 -1.157; C 1.457 1.952 1.131; O 1.268 1.010 0.096; H 0.607 2.637 1.208; H 2.352 2.531 0.902; H 1.593 1.454 2.094; C -1.751 1.474 -1.395; O -1.428 0.768 -0.219; H -1.520 0.891 -2.294; H -1.207 2.421 -1.449; H -2.820 1.685 -1.387; C -1.235 -1.589 1.790; O -0.129 -0.802 1.408; H -1.082 -1.913 2.819; H -1.325 -2.478 1.158; H -2.165 -1.020 1.731"}}, {"species": "C4H8", "name": "1-butene", "formula": "C4H8", "smiles": "C=CCC", "spin": "singlet"}], "run_times": ["search over shapes, conformers and spins, with the learned potential OrbMol-v2, 3 runs (12 to 29 atoms): 36 to 137 s each on 4 vCPUs (AMD EPYC).", "PBE0-D3(BJ) relaxations and vibrations, in the DFT code (29 atoms): 199 s on 16 vCPUs (AMD EPYC).", "single points in four functionals, with PBE0's charges and bond orders, in the DFT code, 2 runs (29 atoms): 124 to 131 s each on 16 vCPUs (AMD EPYC).", "PBE0-D3(BJ) relaxations and vibrations, in the DFT code (17 atoms): 52 s on 8 vCPUs (AMD EPYC).", "single points in four functionals, with PBE0's charges and bond orders, in the DFT code (17 atoms): 43 s on 8 vCPUs (AMD EPYC).", "PBE0-D3(BJ) relaxations and vibrations, in the DFT code (12 atoms): 38 s on 4 vCPUs (AMD EPYC).", "single points in four functionals, with PBE0's charges and bond orders, in the DFT code (12 atoms): 33 s on 4 vCPUs (AMD EPYC).", "CCSD(T) in a triple-zeta basis, and MP2 in a quadruple-zeta one, in the DFT code, 2 runs (29 atoms): 36 to 39 s each on one H200.", "CCSD(T) in a triple-zeta basis, and MP2 in a quadruple-zeta one, in the DFT code (17 atoms): 108 s on 16 vCPUs (AMD EPYC).", "CCSD(T) in a triple-zeta basis, and MP2 in a quadruple-zeta one, in the DFT code (12 atoms): 26 s on 8 vCPUs (AMD EPYC).", "search for the saddle point, with the learned potential OrbMol-v2 (29 atoms): 981 s on 4 vCPUs (AMD EPYC).", "PBE0-D3(BJ) saddle search and vibrations, in the DFT code (29 atoms): 119 s on 16 vCPUs (AMD EPYC)."]}